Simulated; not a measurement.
{"formula": "Nb3Al", "space_group": "Pm-3n", "property": "sound speeds, the Debye temperature, and rough estimates of the thermal conductivity", "method": {"name": "Christoffel's equation for sound, starting from the crystal as relaxed in revPBE+D3", "program": "dft", "run_in": "revPBE+D3", "by_quantity": ["Debye temperature, longitudinal speed of sound, transverse speed of sound: revPBE+D3, from the elastic constants"], "in_general": "The elastic constants, from strained cells in the ground state's own method, give the speeds and the Debye temperature. Cahill's model gives the conductivity of a glass, and Slack's formula a rough one for the crystal, with no scattering calculated and the anharmonicity guessed from Poisson's ratio. In our test on 51 measured crystals, with r²SCAN's elastic constants, Slack's was typically off by a factor of 2.6, either way. The ground state's own program gives the stresses. Our own scripts fit the elastic constants to them, and apply the published formulas."}, "values": {"longitudinal_sound_speed_of_a_polycrystal_in_km/s": 5.65, "shear_sound_speed_of_a_polycrystal_in_km/s": 2.51, "Debye_mean_of_the_sound_speeds_in_km/s": 2.74, "highest_sound_speed_in_any_direction_in_km/s": 6.35, "lowest_sound_speed_in_any_direction_in_km/s": 1.95, "acoustic_impedance_of_a_polycrystal_in_MRayl": 43.3, "Debye_temperature_from_the_elastic_constants_in_K": 321, "least_lattice_thermal_conductivity_at_300_K_by_Cahill's_model_in_W/(m_K)": 0.81, "lattice_thermal_conductivity_at_300_K_by_Slack's_formula_in_W/(m_K)": null}, "structure": {"cell": {"a": 5.097}, "sites": [["Nb", "6c", 0.25, 0, 0.5], ["Al", "2a", 0, 0, 0]], "relaxed_in": "revPBE+D3", "starting_structure": "a calculated one from the Materials Project"}, "notes_on_the_results": {"notes": ["Sound, from the elastic constants by the DFT code's revPBE+D3: in a polycrystal 5.65 km/s lengthwise and 2.51 in shear, from a bulk modulus of 180 GPa, a shear modulus of 48.4 GPa and a density of 7.67 g/cm³. Its acoustic impedance is 43.3 MRayl.", "The three waves' speeds in km/s are 6.35, 1.95 and 1.95 along a. Over all directions they range from 1.95 to 6.35.", "Debye temperature: 321 K, from a mean speed of 2.74 km/s, which is over the single crystal's directions and weights the slowest waves most.", "Cahill's model gives 0.81 W/(m K) at 300 K for the conductivity that its lattice would have as a glass, which is roughly the least that it could have.", "In revPBE+D3 it is a metal, whose electrons carry and scatter heat, so Slack's estimate is left out."]}, "run_times": {"this_calculation": ["revPBE+D3 relaxation in a fixed cell for the elastic constants, 2 runs (8 atoms, 13×13×13 k-mesh): 19 s (5 steps) and 23 s (6 steps) on 16 vCPUs (AMD EPYC)."]}}